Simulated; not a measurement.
{"formula": "Hf5Rh4Cu", "space_group": "P4/mmm", "property": "orbital make-up of the electronic states", "method": {"name": "r²SCAN, with Löwdin's projections of the states", "program": "our DFT code", "known_error": "In our tests on 61 crystals, our DFT code and VASP agreed within 0.05 eV on a centre and 1 point on a share nine times in ten, but another choice of orbitals often changes a share by 10 to 60% of itself, and typically moves a centre by 0.1 eV, or by 0.3 for an early metal's d and 0.7 for a metal's p."}, "notes": ["Our DFT code projects the states on free atoms' orbitals, made orthogonal by Löwdin's method, and our own script averages over energy, so counts and shares are approximate.", "A shell's centre is the mean energy of the middle 80% of its filled states, over all its element's atoms, and its marks are the means around their 10% and 90% points. Its count includes its share of the bonds, so a formally empty shell has one too.", "Energies are from the Fermi level, and states are counted down to −12 eV, or −17 for Hf 5d. A shell may have gaps between its marks, so its centre is a mean and needn't be a level. Weight in a distant band can pull a mark far out, and the centre too.", "Densities of states are of both spins, and are converged to about 5%, except beside narrow peaks and in dips. Those at the Fermi level are averaged over about 0.1 eV, so beside a steep edge they take in its tail.", "The rest of the states lies in shells that aren't named, such as most elements' outer s, or in no orbital, as between the atoms. Most metals' empty p shells aren't projected on, so their neighbours' counts and shares take in part of that weight.", "These states are calculated without spin–orbit coupling, which would split Hf 5d."], "values": {"filled_shells": {"Hf 5d": {"electrons_per_atom": 2.9, "centre_eV": -3.05, "lower_mark_eV": -5.1, "upper_mark_eV": -0.4}, "Rh 4d": {"electrons_per_atom": 8.3, "centre_eV": -3.43, "lower_mark_eV": -4.9, "upper_mark_eV": -1.7}, "Cu 3d": {"electrons_per_atom": 9.6, "centre_eV": -3.48, "lower_mark_eV": -4.3, "upper_mark_eV": -2.5}}, "states_at_the_fermi_level_per_eV_per_atom": 0.77, "mean_states_per_eV_per_atom_in_ranges_from_the_fermi_level": {"−1.5 to 0 eV": 0.53, "−0.3 to 0 eV": 0.71, "0 to 0.3 eV": 0.76, "0 to 1.5 eV": 1.0}, "shares_at_the_fermi_level_percent": {"Hf 5d": 55, "Rh 4d": 28, "Cu 3d": 3, "the rest": 14}, "states_at_the_fermi_level_per_eV_per_atom_of_its_element": {"Hf 5d": 0.85, "Rh 4d": 0.54, "Cu 3d": 0.23}}, "structure": {"cell": {"a": 3.281, "c": 15.908}, "sites": [["Hf", "1a", 0, 0, 0], ["Hf", "2g", 0, 0, 0.2007], ["Hf", "2g", 0, 0, 0.401], ["Rh", "2h", 0.5, 0.5, 0.0991], ["Rh", "2h", 0.5, 0.5, 0.2986], ["Cu", "1d", 0.5, 0.5, 0.5]], "relaxed_in": "r²SCAN", "starting_structure": "a calculated one from the Alexandria database"}, "ground_state": {"method": "r²SCAN", "program": "our DFT code", "energy_above_hull_meV_per_atom": 58, "magnetic_order": "none"}, "notes_on_the_results": {"notes": ["Within 1.5 eV of the Fermi level the density of states, per eV and atom and averaged over about 0.1 eV, is highest (1.26) at the upper end of that range. Within 1.5 eV of the Fermi level it is lowest (0.29) at the lower end of that range."]}, "run_times": {"this_property": ["Our DFT code, r²SCAN single point with density of states (10 atoms, 363 k-points, 2,000-point k-mesh for the density of states): 19 s on 16 vCPUs (AMD EPYC)."]}}